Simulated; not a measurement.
{"series": "Sharp joins with L12 Al3Zr(111)", "what_changes": "the other conductor, and with it the match of the lattices", "about": "These values are gathered from the members' own records, and the series may have further members that aren't given here. A pair of members is compared in the methods that have both. The methods disagree on it if two put it in opposite orders, each by more than any stated margin, and it's otherwise too close to tell if one is within that margin. Signs are counted likewise. A percentage is null where the mean size is within the margin. Agreement between methods doesn't show that they're right.", "quantities": [{"quantity": "the specific resistance at 300 K, in fΩ m²", "methods_and_checks": ["Landauer transmission at zero bias between perfect leads, by plane-wave DFT, with every method on one structure. The value is 1/G − (1/G₁ + 1/G₂)/2, where G₁ and G₂ are the ballistic conductances of the two leads alone. This method missed its lab check. On sharp joins of 27 pairs of elemental metals, the main method differed from the resistances measured in cold, mostly sputtered multilayers by a factor of 1.8 on average, with 16 too high, and several off by over threefold. A magnet counted by a quarter of the sum of its two spins' resistances. Without the 4 pairs that mix most in those samples the mean factor was 1.6. Where two pairs' measurements differ by over 75%, it ordered them rightly 83% of the time. Through a layer of h-BN it was many orders of magnitude under the one measurement, whose transferred sheet may not have been in clean contact. We found no usable measurement for a conducting liner, a residue or a compound's join."], "members": [{"member": "Cu(111)", "note": "16:3 cells of Cu:Al3Zr, with their closest rows 30° apart and strains of up to 0.5%.", "r²SCAN": 1.38, "PBEsol": 1.34, "LAK": 1.4}, {"member": "Mo(110)", "note": "12:3 cells of Mo:Al3Zr, with their closest rows 0° apart and strains of up to 2.9%.", "r²SCAN": 1.65, "PBEsol": 1.58, "LAK": 1.74}, {"member": "Ru(0001)", "note": "13:3 cells of Ru:Al3Zr, with their closest rows 16° apart and strains of up to 1.3%. Other forms, in r²SCAN: 1.77 (0.04 J/m² higher).", "r²SCAN": 1.74, "PBEsol": 1.72, "LAK": 1.75}], "agreement": {"margin": 0.02, "all methods": {"on_each_member's_sign": {"agree": 3, "disagree": 0}, "on_each_pair's_order": {"agree": 2, "disagree": 0, "too_close_to_tell": 1}}, "PBEsol against r²SCAN": {"on_each_member's_sign": {"agree": 3, "disagree": 0}, "on_each_pair's_order": {"agree": 3, "disagree": 0}, "mean_difference": -0.0433, "mean_absolute_difference_as_percent_of_the_mean_size": 2.7, "mean_absolute_difference_in_changes_between_members_as_percent_of_their_mean_size": 13.9}, "LAK against r²SCAN": {"on_each_member's_sign": {"agree": 3, "disagree": 0}, "on_each_pair's_order": {"agree": 2, "disagree": 0, "too_close_to_tell": 1}, "mean_difference": 0.04, "mean_absolute_difference_as_percent_of_the_mean_size": 2.5, "mean_absolute_difference_in_changes_between_members_as_percent_of_their_mean_size": 22.2}}}, {"quantity": "the work of adhesion (the least, where several interfaces were parted), in J/m²", "methods_and_checks": ["Plane-wave DFT, at 0 K, with the other methods as single points. Works of adhesion missed our lab check, on 12 similar pairs, nearly all with Cu. Clean cells at 0 K differed from the measurements, most of which were made hot, by 99% of their size on average (10 too high)."], "members": [{"member": "Cu(111)", "note": "16:3 cells of Cu:Al3Zr, with their closest rows 30° apart and strains of up to 0.5%.", "r²SCAN": 2.46, "PBEsol": 2.65, "RPBE": 1.91}, {"member": "Mo(110)", "note": "12:3 cells of Mo:Al3Zr, with their closest rows 0° apart and strains of up to 2.9%.", "r²SCAN": 3.72, "PBEsol": 3.89, "RPBE": 3.17}, {"member": "Ru(0001)", "note": "13:3 cells of Ru:Al3Zr, with their closest rows 16° apart and strains of up to 1.3%.", "r²SCAN": 3.75, "PBEsol": 3.97, "RPBE": 3.16}], "agreement": {"margin": 0.05, "all methods": {"on_each_member's_sign": {"agree": 3, "disagree": 0}, "on_each_pair's_order": {"agree": 2, "disagree": 0, "too_close_to_tell": 1}}, "PBEsol against r²SCAN": {"on_each_member's_sign": {"agree": 3, "disagree": 0}, "on_each_pair's_order": {"agree": 2, "disagree": 0, "too_close_to_tell": 1}, "mean_difference": 0.193, "mean_absolute_difference_as_percent_of_the_mean_size": 5.8, "mean_absolute_difference_in_changes_between_members_as_percent_of_their_mean_size": 3.9}, "RPBE against r²SCAN": {"on_each_member's_sign": {"agree": 3, "disagree": 0}, "on_each_pair's_order": {"agree": 2, "disagree": 0, "too_close_to_tell": 1}, "mean_difference": -0.563, "mean_absolute_difference_as_percent_of_the_mean_size": 17.0, "mean_absolute_difference_in_changes_between_members_as_percent_of_their_mean_size": 3.1}}}]}